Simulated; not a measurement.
{"formula": "Cs2Rb3Br5", "space_group": "C2/m", "property": "point defect", "of": {"defect": "interstitial H"}, "method": {"name": "HSE06 supercell at one k-point, with the atoms held where r²SCAN+rVV10 left them after a search in PBEsol, and corrected for its size", "program": "VASP 6.6.1, with our DFT code for the band gap and the permittivities, and pydefect 0.10.1 for the correction", "known_error": "Hydrogen's levels were 0.09 eV from measured ones on average in eight semiconductors, though in wide gaps it came out deep where a shallow state is also seen."}, "notes": ["Charges from +1 to −1 were calculated, in a supercell of 50 atoms whose images lie 12.7 Å apart. There, at one mean-value k-point, away from Γ, VASP relaxed eleven defect structures with PBEsol, and then, with r²SCAN+rVV10, the best at each charge that the defect held. A relaxation stops, often at its first step in the second functional, once it is predicted to gain under 4 meV more in the first or 8 meV in the second, and that gain is counted. One that runs out of steps may have up to 50 meV left. The size correction (after Kumagai and Oba) uses a static permittivity of 4.7 to 5.9 by axis.", "Only its likeliest places were calculated, so a lower one may have been missed. Only the nearest neighbours are listed, so longer bonds may be left out.", "The remaining notes are on the crystal's structure and ground state.", "The gap of a halide in r²SCAN+rVV10 is typically 25 to 35% too narrow, by our tests."], "caution": "Some of these results are doubtful; see the notes after them.", "structure": {"cell": {"a": 17.857, "b": 4.737, "c": 12.73, "beta": 126.7}, "sites": [["Cs", "4i", 0.17, 0, 0.7689], ["Rb", "2a", 0, 0, 0], ["Rb", "4i", 0.3864, 0, 0.6265], ["Br", "2d", 0, 0.5, 0.5], ["Br", "4i", 0.2076, 0, 0.3034], ["Br", "4i", 0.4027, 0, 0.0834]], "relaxed_in": "r²SCAN+rVV10", "starting_structure": "a calculated one from the Alexandria database"}, "values": {"host_band_gap_eV": 5.2, "stable_charges": [1, -1], "transition_levels": [{"charges": "+1/-1", "above_valence_band_eV": 3.34, "below_conduction_band_eV": 1.86}]}, "ground_state": {"method": "r²SCAN+rVV10", "program": "our DFT code", "energy_above_hull_meV_per_atom": 54, "magnetic_order": "none"}, "notes_on_the_results": {"notes": ["VASP then ran HSE06 on three of the defect's structures and on the perfect cell, with the atoms held. Those are the states that were stable in r²SCAN or might become so, and the hybrid hasn't tested any other charge. The valence-band top is the perfect cell's highest level, moved by r²SCAN's step from its k-point to the true top, and the gap of 5.2 eV is HSE06's by our DFT code.", "As the Fermi level rises through the gap, the defect's charge goes from +1 to −1. (+1/−1) lies 3.34 eV above the valence-band top and 1.86 eV below the conduction-band bottom. It takes more than one electron at once (negative U), and there the charge 0 lies 0.39 eV higher.", "Counting from the valence-band top, the study from r²SCAN+rVV10's energies, in the same gap, has (+1/−1) at 3.20 eV.", "At a charge of +1, it has 2 Br at 1.66 to 1.74 Å, and one Br atom has moved 1.2 Å towards it. At a charge of −1, it has 3 Rb at 2.62 to 2.95 Å and 1 Cs at 2.90 Å.", "At a charge of −1 at least one starting structure didn't settle, or rearranged the whole cell, and is left out.", "HSE06 often makes so wide a gap too narrow, by a few tenths of an eV or, in the widest, by over 2 eV, so levels may lie further from one edge or both than is given, and one just inside the true gap may be missed."]}, "run_times": {"this_property": ["Our DFT code, r²SCAN single point, 2 runs (10 atoms): 9 s (24 k-points) and 19 s (108 k-points) on 4 vCPUs (Intel Xeon).", "Our DFT code, r²SCAN single point with band energies (10 atoms, 24 k-points, bands at 74 k-points): 11 s on 16 vCPUs (Intel Xeon).", "Our DFT code, r²SCAN single point with band energies, 2 runs (10 atoms): 12 s (24 k-points, bands at 5 k-points) and 12 s (54 k-points, bands at 4 k-points) on 4 vCPUs (Intel Xeon).", "Our DFT code, HSE06 single point (10 atoms, 24 k-points): 62 s on 16 vCPUs (Intel Xeon).", "Our DFT code, r²SCAN DFPT Γ-point phonons, permittivity and Born charges with their ground state (10 atoms, 24 k-points, further k-points of its own for the field's response): 27 s on 16 vCPUs (Intel Xeon).", "pydefect, finite-size charge corrections, 13 runs: 2 to 3 s each on 4 vCPUs (AMD EPYC), summing to 32 s.", "Its runs, timed or not, include those on the perfect crystal, and the semilocal search for the defect's structures."]}}